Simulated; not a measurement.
{"step": "AlCl* + H* → Al* + HCl*", "face": "Ir(111)", "about": "Part of a network of reactions for the thermal atomic layer deposition of Ir on itself. The slab was cut from the crystal at rev-vdW-DF2's lattice (a = 3.859 Å), and is 11.1 Å thick, with its lowest 67% of atoms held. In rev-vdW-DF2's tests of this slab with Cl, CO and an adatom, a finer k-mesh than the energies' moved an energy of adsorption by up to 0.02 eV (1.0%), a wider cell (where the site was the same) by 0.05 eV (2.3%), and more held layers by 0.06 eV (2.9%), where the percentages are of those energies' mean size.", "method": "Plane-wave PAW DFT in our DFT code. rev-vdW-DF2 made the structures and vibrations, from starts that learned potentials proposed, and r²SCAN+rVV10, optB88-vdW and RPBE are single points on those structures. optB88-vdW is close kin to rev-vdW-DF2, so their agreement shows little, and RPBE has no dispersion, so it binds large fragments too weakly. A star marks what is adsorbed. Each fragment is alone in its cell on a clean face, where a film that grows is crowded and rough. Energies are electronic, with no zero-point energy unless they say so. The slab is Ir96, with its lowest 64 atoms held, in a cell of 1.03 nm² by 27.5 Å, with a dipole correction. Its k-mesh is 2×2 shifted for structures and 3×3 shifted for energies, which are extrapolated from a Gaussian smearing of 0.2 eV. Each energy had a search for lower electronic states. rev-vdW-DF2's also tested for a magnet, and the other methods have spin only where it found one. Wavenumbers are with the slab held still, so by the reduced mass the stretch of a bond to one of its atoms is too low, by up to about half where that atom is much the lighter. Reactants and products are each at their lowest found, and apart, from runs that aren't among those timed here. Atoms count as bonded within 1.22 times the sum of their covalent radii plus 0.1 Å, and hollows of different stacking aren't told apart.", "search": "The learned potential PET-MAD began 18 scans and 40 guesses with the bonds half made, and refined the lowest, which it also tried at 24 other places. Another learned potential climbed from 32 copies of the lowest tops. DFT tried 2 of the lowest paths, and a lower one may exist. Moves between sites and conformers are taken to be faster than the step. One calculator jumped between all these structures, which is the likely cause of any warning on its trajectory's energy.", "known_errors": ["Against 15 barriers of small molecules on Ru, Rh, Ir and NiAl, derived from measurements (three are those of functionals that match molecular beams, one of them RPBE), the mean absolute error was 0.41 eV (46% of the mean size) in rev-vdW-DF2, 0.50 (55%) in r²SCAN+rVV10, 0.35 (39%) in optB88-vdW and 0.16 (18%) in RPBE. On average rev-vdW-DF2 put the 7 from the gas 0.56 eV (77%) too low, the 5 splittings on the surface 0.29 eV (31%) too low and the 3 recombinations 0.28 eV (22%) too high. In rev-vdW-DF2, 29 differences between them of over 0.2 eV (0.87 on average) were 58% off, and 86% had the right sign. So rev-vdW-DF2 missed our pass mark (0.2 eV and 25%, with differences under 50% off and 85% right in sign). RPBE met it. Trends between faces are barely tested. No measured case had a halogen, a precursor or a large ligand, or was on Mo or a silicide.", "In all 26 whole reactions that were checked against tabulated enthalpies (of metal halides, carbonyls and RuO₄), all four methods put the way from the gaseous precursor to the film too far uphill, by a mean 1.6 to 1.9 eV a molecule (47% to 57% of the mean size). Their spread doesn't show this error, and how it's shared among the steps is unknown.", "A random 162 steps were searched again on PET-MAD alone, about three times as hard and from another seed. In rev-vdW-DF2 its top was over 0.1 eV lower (about 14% of a typical barrier) in 24, and that much higher in 11. Only 10 of the lower ones were converged saddles that lead to the products, and those were at most 0.5 eV lower.", "As a test of the program alone, VASP made r²SCAN+rVV10 single points on the same structures for 1099 steps of smaller fragments without spin. Its barriers differed from our DFT code's by a mean 0.004 eV (0.6% of their mean size), and by at most 0.03."], "outcome": "In DFT a rough band between a minimum of the reactants and one of the products showed no saddle above both, so the top is the highest minimum on it.", "top_above_the_reactants_eV": {"rev-vdW-DF2": 2.17, "r²SCAN+rVV10": 2.44, "optB88-vdW": 2.18, "RPBE": 2.24, "range": "0.27 eV, 12% of their mean size (0.27 eV without RPBE)"}, "reaction_energy_eV": {"rev-vdW-DF2": 2.15, "r²SCAN+rVV10": 2.35, "optB88-vdW": 2.2, "RPBE": 2.46, "range": "0.31 eV, 14% of their mean size (0.20 eV without RPBE)", "signs": "agree"}, "rates": {"about": "By transition-state theory, at kT/h over the highest in free energy of the top and the two sides, with no tunnelling, diffusion or count of equivalent paths. Where two fragments meet, a constant is per site, and is to be multiplied by both coverages. The adsorbate's atoms vibrate harmonically on a rigid slab, with imaginary modes and those under 50 cm⁻¹ raised to that, which understates the entropy of what is loosely bound.", "°C": [200, 300, 400], "forward": {"rev-vdW-DF2_zero_point_change_to_the_top_eV": -0.03, "rev-vdW-DF2_prefactor_over_the_top_at_300_°C_per_s": "1.7e+14", "log10_rate_constant_per_s": {"rev-vdW-DF2": [-9.0, -4.9, -2.0], "r²SCAN+rVV10": [-11.5, -6.9, -3.7], "optB88-vdW": [-9.5, -5.3, -2.3], "RPBE": [-12.2, -7.6, -4.2], "range": [3.2, 2.7, 2.2], "range_without_RPBE": [2.5, 2.0, 1.7]}}, "backward": {"rev-vdW-DF2_zero_point_change_to_the_top_eV": -0.02, "rev-vdW-DF2_prefactor_over_the_top_at_300_°C_per_s": "2.2e+13", "log10_rate_constant_per_s": {"rev-vdW-DF2": [13.0, 13.1, 13.1], "r²SCAN+rVV10": [12.6, 12.8, 13.0], "optB88-vdW": [13.0, 13.1, 13.1], "RPBE": [13.0, 13.1, 13.1], "range": [0.4, 0.3, 0.1], "range_without_RPBE": [0.4, 0.3, 0.1]}}}, "in_rev-vdW-DF2": {"apart": {"AlCl*": "Al to 3 Ir", "H*": "H to 1 Ir", "Al*": "Al to 3 Ir", "HCl*": "Cl to 1 Ir"}, "along_the_path": {"before": {"eV_against_the_top_on_the_structures_mesh": -2.11, "parting_Al1–Cl2_Å": 2.09, "forming_Cl2–H3_Å": 4.02, "bonded": "Al to 3 Ir; H to 1 Ir"}, "top": {"eV_against_the_top_on_the_structures_mesh": 0.0, "parting_Al1–Cl2_Å": 5.4, "forming_Cl2–H3_Å": 1.32, "bonded": "Al to 3 Ir"}, "after": {"eV_against_the_top_on_the_structures_mesh": 0.0, "parting_Al1–Cl2_Å": 5.4, "forming_Cl2–H3_Å": 1.32, "bonded": "Al to 3 Ir"}}, "at_the_top": {"bonds_to_the_slab_Å": {"Al1–Ir(s)": [2.46, 2.46, 2.46]}, "own_bonds_Å": {"Cl2–H3": 1.32}, "bader_charge_e": 1.3, "bader_charges_e": {"Al1": 1.37, "Cl2": -0.33, "H3": 0.26}, "work_function_eV": {"clean": 5.75, "with_it": 5.56}, "d_band_centre_of_the_bonded_atoms_when_clean_eV": -2.13, "largest_move_of_a_slab_atom_Å": 0.1, "wavenumbers_cm-1": "11i 13 62 129 156 179 182 315 2471", "structure_Å": "Al1 0.00 0.00 1.86; Cl2 -2.85 4.25 3.61; H3 -2.89 4.19 2.29; Ir(s) 1.43 -0.83 0.05; Ir(s) -0.01 1.66 0.04; Ir(s) -1.45 -0.82 0.05"}}, "notes": ["In RPBE the top lies below the reactants or the products, so the barrier is only the rise to the higher of those."], "run_times": ["a search for a fragment's poses with the learned potential PET-MAD (98 atoms): 142 s on 16 vCPUs (AMD EPYC).", "a search for a step's saddles with the learned potential PET-MAD (99 atoms): 1,012 s on 16 vCPUs (AMD EPYC).", "rev-vdW-DF2 search for a saddle and its ends in our DFT code, with the learned potential PET-MAD choosing the steps (99 atoms): 3,118 s on 16 vCPUs (AMD EPYC).", "rev-vdW-DF2 relaxation of a slab in our DFT code (96 atoms): 58 s on 16 vCPUs (AMD EPYC).", "rev-vdW-DF2 single point on a slab in our DFT code, with a search for lower electronic states, 3 runs (96 to 99 atoms): 30 to 1,115 s each on 16 vCPUs (AMD EPYC, Intel Xeon).", "r²SCAN+rVV10 single point on a slab in our DFT code, with a search for lower electronic states, 2 runs (96 to 99 atoms): 206 to 663 s each on 16 vCPUs (AMD EPYC, Intel Xeon).", "optB88-vdW single point on a slab in our DFT code, with a search for lower electronic states, 2 runs (96 to 99 atoms): 52 to 72 s each on 16 vCPUs (AMD EPYC).", "RPBE single point on a slab in our DFT code, with a search for lower electronic states, 2 runs (96 to 99 atoms): 39 to 90 s each on 16 vCPUs (AMD EPYC, Intel Xeon).", "searches for saddles and their ends with a learned potential, and not DFT (99 atoms): 20 s on one shared H100.", "rev-vdW-DF2 force constants of an adsorbate by finite differences in our DFT code (99 atoms): 943 s on 16 vCPUs (Intel Xeon)."]}